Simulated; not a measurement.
{"formula": "C13H14Cl2CoN2", "space_group": "Imm2", "property": "lattice thermal conductivity", "of": {"temperature_K": 300}, "method": {"name": "the phonons' Boltzmann equation with three-phonon, four-phonon and isotope scattering but none by spins, and wave-like tunnelling between branches, on forces from r²SCAN+rVV10", "program": "The DFT code, phono3py 4.13 and FourPhonon 1.3, with our own scripts for the force constants", "known_error": "In our tests near 300 K, some in PBEsol, crystals that were too anharmonic for this method or had imaginary modes came out at 0.3 to 4 times the measured value."}, "notes": ["An element's sites are numbered in the order in which the structure lists them.", "Wavevectors q are in the reciprocal axes of the conventional cell.", "The remaining notes are on the crystal's structure and ground state.", "Without a U, the gap in r²SCAN+rVV10 of a compound with moments on an open d shell can be several times too narrow.", "r²SCAN+rVV10 can choose the wrong magnetic order, or give one to a crystal that really has none."], "caution": "Some of these results are doubtful; see the notes after them.", "structure": {"cell": {"a": 11.464, "b": 12.582, "c": 4.319}, "sites": [["N", "4d", 0, 0.1389, 0], ["H", "4c", 0.4228, 0, 0.4584], ["H", "8e", 0.0713, 0.1376, 0.8584], ["H", "8e", 0.1869, 0.2387, 0.2233], ["H", "8e", 0.1863, 0.3932, 0.5804], ["Co", "2a", 0, 0, 0.244], ["C", "2b", 0, 0.5, 0.8103], ["C", "4d", 0, 0.2292, 0.2018], ["C", "4d", 0, 0.4022, 0.6086], ["C", "8e", 0.1051, 0.2721, 0.3036], ["C", "8e", 0.1045, 0.3582, 0.5048], ["Cl", "4c", 0.1657, 0, 0.5235]], "relaxed_in": "r²SCAN+rVV10", "starting_structure": "a measured one from the Crystallography Open Database"}, "values": {"conductivity_W_per_m_K": null}, "ground_state": {"method": "r²SCAN+rVV10", "program": "dft", "energy_above_hull_meV_per_atom": 147, "magnetic_order": "antiferromagnetic"}, "notes_on_the_results": {"notes": ["The conductivity isn't settled, since the calculation gives its phonons a mean width of 18.1% of their frequencies, counting none as over 100%, which is too wide for the method, whose limit is 8%. That width may be the method's error, since the crystal has stiff bonds, with phonons up to 3449 cm⁻¹, and where such bonds swing, as in a molecular ion, this method can overstate four-phonon scattering. Without four-phonon scattering, whose calculated rates are unsure once they are so high, the mean width would be 1.9%. The fitted force constants give no imaginary phonon.", "Much of the heat would pass by tunnelling between modes, which this method overestimates in a crystal of weakly bound layers, chains or molecules. The solution itself came to 1.78 W/(m K), as a mean over directions. That and the figures below may be far off, and count as no values. In our tests, crystals that were too anharmonic mostly came out at 0.4 to 0.9 times their measured conductivities, but CuI at 4 times. The force constants were fitted to the forces in 36 randomly displaced supercells, with Born charges found by perturbation theory with PBEsol+U, on the crystal as relaxed in that, with a U of 3.32 eV on Co.", "By direction, the solution came to 2.55 W/(m K) along a, 1.19 along b and 1.60 along c. The lowest isn't settled, since much of it is tunnelling between modes, which this method overestimates across weakly bound layers or chains. The middle principal value, 1.60, may be too high, since 81% of it is tunnelling between modes, which this method overestimates across weakly bound chains or molecules.", "The forces are those of the antiferromagnetic state that was calculated, at 0 K. Its spins then have less symmetry than the crystal, so the fit averages the force constants over their domains, and misses the harmonic forces by 0.3%. Heat that the spins carry is left out, and so is their scattering of phonons. That scattering would lower the lattice's part, above all where the spins are disordered. In our test at 300 K, MnF₂, MnO and MnTe, and NiO and Fe₂O₃ with a U, came out at 0.7 to 1.4 times their measured conductivities, but Cr₂O₃ at 3.4 times.", "The heat capacity is 1.60 MJ/(m³ K). In displacements as large as classical thermal motion's, the cubic forces are 12% of the harmonic ones. The strongest bonds set that figure, which says little of a loosely held atom. Over all the modes, most of which carry little heat, the phonons' widths are on average 18.1% of their frequencies, and would be 1.9% without four-phonon scattering. Four-phonon collisions make 34% of the scattering of those that carry the heat.", "Half of the heat is carried by phonons below 40 cm⁻¹, and nine tenths below 201, in a spectrum that reaches 3449 and whose widest gap runs from 1642 to 3046. Half is carried by free paths of over 4.2 nm, in modes that hold 0.75% of the heat capacity. Half is carried by phonons that are faster than 1.8 km/s, and half by those that live longer than 3.0 ps. These medians follow whichever modes still carry the heat, so more scattering can raise them.", "By frequency, in steps of 50 cm⁻¹ from zero, the shares of the heat are 67, 10, 9, 2, 5, 1 and 2%, with 3% above 350. By branch, counted from the lowest at each wavevector, the first 6 carry 19, 23, 28, 1, 0 and 2%, and the other 90 together 27%.", "These are the 8 modes with the largest shares of the heat on this mesh of 162 wavevectors, each with its number of equivalent wavevectors, its frequency, speed and lifetime, and their joint share: branch 2 at q = (0, 1/3, 1/9), ×4, 26 cm⁻¹, 2.2 km/s, 8.3 ps, 7.2%; branch 3 at q = (0, 1/3, 0), ×2, 40 cm⁻¹, 3.5 km/s, 4.9 ps, 6.4%; branch 3 at q = (0, 0, 1/9), ×2, 33 cm⁻¹, 3.6 km/s, 4.2 ps, 5.6%; branch 3 at q = (1/3, 0, 0), ×2, 32 cm⁻¹, 2.7 km/s, 6.0 ps, 5.5%; branch 2 at q = (0, 0, 1/9), ×2, 22 cm⁻¹, 2.5 km/s, 6.0 ps, 3.8%; branch 3 at q = (1/3, 1/3, 0), ×4, 43 cm⁻¹, 2.2 km/s, 3.6 ps, 3.3%; branch 1 at q = (1/3, 0, 0), ×2, 19 cm⁻¹, 2.0 km/s, 6.7 ps, 3.2%; branch 1 at q = (0, 1/3, 0), ×2, 17 cm⁻¹, 1.8 km/s, 8.5 ps, 3.0%. The modes nearest Γ also stand for the longer waves that the mesh misses, so their shares, and those of the lowest frequencies, depend on the mesh. The four-phonon rates are sampled at random, so the lifetime and share of a mode that is scattered mostly that way can be far off.", "It would be 19% higher without four-phonon scattering, the same with one isotope of each element, and the same by relaxation times. Tunnelling between modes gives 84% of it, or 1.5 W/(m K), which is left out of the shares of the heat above. Our own correction for the longest sound waves, which phono3py's mesh samples poorly, gives 3% of the conductivity. In grains of 100 nm, whose walls scatter every phonon, it is 1.76 W/(m K), or 99% as much. That includes 1.5 W/(m K) of tunnelling, which was calculated again with the walls' scattering added to the modes' widths. Of the heat in those grains, tunnelling aside, half is carried below 41 cm⁻¹ and nine tenths below 202, and the lowest three branches carry 67%. Tunnelling isn't calculated again for the mean values without four-phonon scattering and with one isotope of each element, but is held at 1.5 W/(m K).", "By the fitted force constants, the lowest optical mode at Γ is 54 cm⁻¹, with 45% of its kinetic energy on Cl, 33% on C (16% on C4) and 15% on N; and the lowest mode of the waves that double the cell, at q = (1/2, 1/2, 0), is 33 cm⁻¹, moving the atoms mostly along c, with 30% of its kinetic energy on Cl, 28% on C (11% on C4), 26% on Co and 11% on N. Under 40 cm⁻¹ the fit can be off by tens of cm⁻¹, and can hide a weak instability. A mode can be low because its atoms are heavy, so these shares needn't show which atom is held most loosely.", "At 300 K its phonons are strongly damped. Heat then also shifts their frequencies, which is left out, and can change the value by a third or more. The widths and the four-phonon share may be too high, and the conductivity too low, since the crystal has stiff bonds, with phonons up to 3449 cm⁻¹, and where such bonds swing, as in a molecular ion, this method can overstate four-phonon scattering. Hydrogen's zero-point motion is large, and its effect on the force constants is left out. In our test, r²SCAN gave LiH 1.5 times its measured conductivity, and NaH 3 times a pressed pellet's.", "A separate calculation of its harmonic spectrum, by frozen waves, found no imaginary mode at its own wavevectors.", "The remaining notes are on the crystal's structure and ground state.", "Its volume ends 5% smaller than in the measured structure from which it began. The calculation leaves out thermal and zero-point expansion."]}, "run_times": {"this_property": ["Drawing of randomly displaced supercells: 8 s on 4 vCPUs (Intel Xeon).", "r²SCAN+rVV10 single point, 40 runs (spin-polarised): from 16 s (256 atoms, 1 k-point) to 1.7 min (320 atoms, 4 k-points) on 16 vCPUs (AMD EPYC), summing to 26 min.", "PBEsol+U single point, 2 runs (64 atoms, 18 k-points, spin-polarised): 16 to 21 s each on 16 vCPUs (AMD EPYC).", "PBEsol+U search for the lowest filling of the orbitals (64 atoms, 9 k-points, spin-polarised, light settings): 23 s on 4 vCPUs (AMD EPYC).", "PBEsol+U relaxation, 2 runs (64 atoms, spin-polarised): 41 s (60 k-points, 2 steps) and 54 s (18 k-points, 12 steps) on 16 vCPUs (AMD EPYC).", "PBEsol+U single point with band energies, 2 runs (64 atoms, 60 k-points, spin-polarised): 47 s (bands at 30 k-points) and 1.7 min (bands at 59 k-points) on 16 vCPUs (AMD EPYC).", "PBEsol+U DFPT permittivity and Born charges with their ground state (64 atoms, 3×3×3 k-mesh, further k-points of its own for the field's response, spin-polarised): 2.0 min on 16 vCPUs (AMD EPYC).", "phono3py and FourPhonon, phonon Boltzmann transport with three-phonon scattering and randomly sampled four-phonon processes, after a fit of force constants to given forces (32 atoms, 162 three-phonon q-points): 7.9 min on 16 vCPUs (AMD EPYC).", "Together these used 11 vCPU-hours."]}}